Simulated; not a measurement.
{"formula": "Cs3Mn3V4O16", "space_group": "P-1", "property": "refractive index and optical absorption", "method": {"name": "r²SCAN+U by independent particles, moved to HSE06's gap, without excitons, local fields, phonons or spin–orbit coupling", "program": "dft", "known_error": "We have no test on magnets, and in our tests on 54 other crystals with direct gaps over 1.2 eV, it missed the refractive index measured below the gap by 3% on average."}, "notes": ["The onsets share the error of HSE06's gap. In our tests on 44 magnetic insulators of 3d metals, HSE06 missed the measured gap, mostly an edge of absorption, by 0.7 eV on average, and was usually too wide.", "Coordinates of k are in the reciprocal axes of the conventional cell.", "The remaining notes are on the crystal's structure and ground state.", "In our tests on oxides, the gap in r²SCAN with a U missed measured ones by 0.5 eV on average, and was about as often too wide as too narrow.", "r²SCAN+U can choose the wrong magnetic order, or give one to a crystal that really has none."], "caution": "Some of these results are doubtful; see the notes after them.", "values": {"refractive_index_at_long_wavelengths": 1.93, "electronic_permittivity": 3.71, "refractive_index_at_589_nm": 1.99, "refractive_index_at_589_nm_by_polarisation": {"at 13° from b": 1.9, "at 40° from c": 2.03, "at 38° from a": 2.05}, "birefringence_at_long_wavelengths": 0.131, "birefringence_at_589_nm": 0.151, "abbe_number": null, "onset_of_direct_absorption_at_1_per_μm_eV": 2.92, "onset_above_band_gap_eV": 0.47, "onset_of_direct_absorption_at_10_per_μm_eV": 4.32, "direct_absorption_at_589_nm_per_μm": 0, "efficiency_of_an_ideal_solar_cell_0.5_μm_thick_by_direct_absorption_percent": 7.0}, "structure": {"cell": {"a": 5.208, "b": 7.494, "c": 11.545, "alpha": 77.85, "beta": 89.85, "gamma": 82.47}, "sites": [["Cs", "1a", 0, 0, 0], ["Cs", "2i", 0.1223, 0.261, 0.4829], ["Mn", "1e", 0.5, 0.5, 0], ["Mn", "2i", 0.0095, 0.4399, 0.1314], ["V", "2i", 0.4708, 0.8669, 0.7676], ["V", "2i", 0.4747, 0.328, 0.7631], ["O", "2i", 0.1714, 0.4536, 0.746], ["O", "2i", 0.1958, 0.3876, 0.9922], ["O", "2i", 0.2132, 0.2359, 0.2332], ["O", "2i", 0.3041, 0.7292, 0.8705], ["O", "2i", 0.3408, 0.6049, 0.1304], ["O", "2i", 0.3453, 0.8942, 0.6347], ["O", "2i", 0.3839, 0.6389, 0.3634], ["O", "2i", 0.4533, 0.0858, 0.8115]], "relaxed_in": "r²SCAN+U (U = 1.7 eV on Mn and 1 eV on V)", "starting_structure": "a measured one from the Crystallography Open Database"}, "ground_state": {"method": "r²SCAN+U", "program": "dft", "energy_above_hull_meV_per_atom": 0, "magnetic_order": "ferromagnetic", "kind_of_order_is_decided_in_this_method": false}, "notes_on_the_results": {"notes": ["Every transition is moved up by 1.39 eV, which makes the least direct gap 2.45 eV, as in HSE06. That is also its band gap.", "The transition across r²SCAN+U's least direct gap, at the zone-boundary point k = (0.5, 0, −0.5), is forbidden or nearly so: its Kane energy 2|p|²/m is under 0.01 eV. No transition at that point up to 3.0 eV higher has a mean Kane energy of 1 eV.", "Direct absorption that is under 1 per μm, but can still matter in a thick piece, begins at the least direct gap of 2.45 eV.", "Some polarisation reaches 1 per μm at 2.48 eV, and at 3.60 eV all of them do, a spread of 1.12 eV. The first polarisation lies nearly perpendicular to the bc plane and the last at 20° from c, 68° apart. In between, the strongest absorption falls back to 0.17 per μm, at 3.42 eV.", "Up to 9 eV, the mean ε₂, smoothed, has peaks of 0.24 at 3.0 eV, 4.2 at 6.4 eV and 3.5 at 8.0 eV.", "The mean index rises by 0.0621 from 656 to 486 nm, for an Abbe number of 16.0, which doesn't count, since the crystal absorbs at or near those wavelengths.", "Sunlight (AM1.5G) offers 6.9 mA/cm² above the band gap of 2.45 eV, of which a film 500 nm thick on a mirror, with no reflection at its front, absorbs 3.6. With only the radiative loss of a perfect absorber with that gap, a film's efficiency would be 7.0%. That is as uncertain as the absorption near the edge.", "The shift exceeds the gap that it corrects, so the strength of the absorption near the edge is uncertain. Where that absorption is strong, the index is uncertain too, even at long wavelengths. In a magnet one shift for all transitions is crude, and those within an ion's own shell, which colour many such crystals, are missing.", "The remaining notes are on the crystal's structure and ground state.", "The magnetic order is undecided, since the lowest states are too close to rank with confidence."]}, "run_times": {"this_property": ["HSE06 single point with band energies (26 atoms, 24 k-points, bands at 4 k-points, spin-polarised): 49 s on 32 vCPUs (AMD EPYC).", "r²SCAN+U single point with independent-particle optics, 2 runs (26 atoms, 112 k-points, spin-polarised): 2.2 min (1 k-point for the optics, 70 empty bands) and 33 min (123 empty bands) on 16 vCPUs (AMD EPYC).", "Together these used 9.8 vCPU-hours."]}}